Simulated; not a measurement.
{"formula": "BaHgSn2Br8", "space_group": "P-1", "property": "Mössbauer parameters", "of": {"nucleus": "119Sn"}, "method": {"name": "r²SCAN+rVV10", "program": "dft", "known_error": "In our tests its isomer shifts missed 27 measured ones by 0.12 mm/s on average, and its splittings were typically a quarter off, and too large for tin(II)."}, "notes": ["The parameters are for atoms at rest. Velocities are for the γ ray of 23.87 keV. The splitting has the sign of eQVzz, for the excited level's tabulated quadrupole moment Q of −132 mb (Stone, IAEA, INDC(NDS)-0833, 2021).", "The isomer shift is against CaSnO₃ or SnO₂, from the density at the nucleus by a straight line that is fitted to the measured shifts of 27 sites. How well it ranks similar crystals hasn't been tested.", "Spin–orbit coupling is left out, which can move the gradients at and beside Hg and Sn. In our tests it moved some heavy elements' by next to nothing, and Bi's in Bi₂Se₃ by over half.", "The remaining notes are on the crystal's structure and ground state.", "The gap of a halide in r²SCAN+rVV10 is typically 25 to 35% too narrow, by our tests."], "values": {"sites": {"Sn": {"isomer_shift_mm_per_s": 3.93, "quadrupole_splitting_mm_per_s": 0.53, "Vzz_1e21_V_per_m2": -6.32, "asymmetry": 0.13, "Vzz_axis": "at 35° to its shortest bond (to Br)"}}}, "structure": {"cell": {"a": 6.872, "b": 6.814, "c": 9.207, "alpha": 90.45, "beta": 92.25, "gamma": 90.26}, "sites": [["Ba", "1a", 0, 0, 0], ["Hg", "1b", 0, 0, 0.5], ["Sn", "2i", 0.4856, 0.4898, 0.2629], ["Br", "2i", 0.2028, 0.147, 0.7078], ["Br", "2i", 0.2507, 0.6355, 0.5259], ["Br", "2i", 0.2475, 0.6108, 0.9542], ["Br", "2i", 0.302, 0.1266, 0.2625]], "relaxed_in": "r²SCAN+rVV10", "starting_structure": "a calculated one from the Alexandria database"}, "ground_state": {"method": "r²SCAN+rVV10", "program": "dft", "energy_above_hull_meV_per_atom": 79, "magnetic_order": "none"}, "notes_on_the_results": {"notes": ["By Löwdin's projections, Sn's valence shell holds 1.92 s and 1.48 p electrons, of which the p orbital along the axis of Vzz holds 0.53 electrons, and the two across it 0.47 each on average. These counts move charge from anions to cations, so they compare only between sites with like neighbours, and to about 0.03 electron. In our tests an imbalance of under 0.2 electron followed the gradient poorly. In a few test crystals an s electron was worth about +3.6 mm/s of shift, and a p electron −0.4."]}, "run_times": {"this_property": ["r²SCAN+rVV10 single point with electric field gradients (12 atoms, 96 k-points): 26 s on 16 vCPUs (Intel Xeon).", "r²SCAN+rVV10 single point (12 atoms, 96 k-points): 26 s on 16 vCPUs (Intel Xeon).", "Together these used 14 vCPU-minutes."]}}